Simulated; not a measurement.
{"formula": "BaLa2In2O7", "space_group": "P4_2/mnm", "property": "point defect", "of": {"defect": "La on In's site"}, "method": {"name": "r²SCAN supercell at one k-point, searched from several starting structures in PBEsol, relaxed in VASP, given its energies by single points in our DFT code, corrected for its size, and set against HSE06's band edges", "program": "VASP 6.6.1 for the supercells' structures, with our DFT code for their energies, our DFT code for the band edges and the permittivity, and pydefect 0.10.1 for the correction", "known_error": "This sort of defect wasn't checked systematically, but donors' levels deeper than 0.1 eV were 0.4 eV from measured ones on average, and anion vacancies' 0.6 eV, and localised holes were up to 0.8 eV too deep; formation energies were 0.5 eV off for Schottky and Frenkel pairs, nearly all in halides, and a like calculation of neutral oxygen vacancies was 0.8 eV off. All those tests but the oxygen vacancies' had VASP's energies for the supercells, and not our DFT code's. The cells weren't relaxed again in our DFT code, which would usually change the energies only slightly. A capture's relaxation and emission peak are more sensitive to that."}, "notes": ["Where La has a partly filled d or f shell, its levels are less sure, since r²SCAN misplaces such a shell.", "O₂ is taken as no richer than at 1000 K and 1 bar, and all else is at 0 K.", "The remaining notes are on the crystal's structure and ground state.", "The gap in r²SCAN is typically 20 to 30% too narrow, by our tests."], "structure": {"cell": {"a": 5.942, "c": 20.798}, "sites": [["Ba", "4f", 0.2421, 0.2421, 0], ["La", "8j", 0.2257, 0.2257, 0.1846], ["In", "8j", 0.2424, 0.2424, 0.3989], ["O", "4e", 0, 0, 0.0914], ["O", "4e", 0, 0, 0.3679], ["O", "4g", 0.2969, 0.7031, 0], ["O", "8h", 0, 0.5, 0.1131], ["O", "8j", 0.3136, 0.3136, 0.29]], "relaxed_in": "r²SCAN", "starting_structure": "a measured one from the Crystallography Open Database"}, "values": {"host_band_gap_eV": 4.08, "stable_charges": [1, 0], "transition_levels": [{"charges": "+1/0", "above_valence_band_eV": 0.47, "below_conduction_band_eV": 3.61, "kind": "hole localised at the defect"}], "formation_energy_with_fermi_level_at_valence_band_top_eV": {"+2": 1.75, "+1": 0.78, "0": 1.26}, "formation_energy_with_fermi_level_in_mid_gap_eV": 1.26, "growth_for_these_energies": {"favours_the_defect": "most", "chemical_potentials_from_elements_at_0_K_eV": {"La": -4.38, "In": -0.03}, "in_equilibrium_with": ["solid BaLaInO₄ (structure by analogy)", "solid La₂O₃ from the Materials Project"]}, "opposite_growth": {"chemical_potentials_from_elements_at_0_K_eV": {"La": -4.62, "In": 0.0}, "in_equilibrium_with": ["solid LaInO₃ from the Materials Project", "solid BaIn₂O₄ from OQMD"], "adds_to_formation_energy_eV": 0.28}, "unpaired_electrons": {"+1": 1, "0": 0}, "capture_of_a_carrier": {"charge_before": 1, "captures": "electron", "zero_phonon_line_eV": 3.61, "relaxation_energy_eV": 1.07, "mean_phonon_energy_meV": 50, "huang_rhys_factor": 21.2, "classical_barrier_to_nonradiative_capture_eV": 1.52, "emission_peak_if_radiative_eV": 2.54, "emission_width_at_300_K_eV": 0.63}}, "ground_state": {"method": "r²SCAN", "program": "our DFT code", "energy_above_hull_meV_per_atom": 0, "magnetic_order": "none"}, "notes_on_the_results": {"notes": ["Charges from +2 to −2 were calculated, in a supercell of 96 atoms whose images lie 8.4 Å apart. There, at one mean-value k-point, away from Γ, VASP relaxed 15 defect structures with PBEsol, and then, with r²SCAN, the best at each charge that the defect held. A relaxation stops, often at its first step in the second functional, once it is predicted to gain under 4 meV more in the first or 8 meV in the second, and that gain is counted. One that runs out of steps may have up to 50 meV left. The size correction (after Kumagai and Oba) uses a static permittivity of 22.", "Aligned by the mean electrostatic potential, HSE06's valence-band top lies 0.65 eV below r²SCAN's, and its conduction-band bottom 0.17 eV above r²SCAN's, whose gap is 3.27 eV with the supercell's settings. Unless it is said below, a deep level stays put while those edges move, so its depth changes by that edge's shift.", "The formation energies and levels are from single points in our DFT code with r²SCAN, at the same k-point, on the structures that VASP relaxed: the perfect cell's and the defect's at charges of +2, +1 and 0, and also as the trapped hole distorts it. The elements' energies are our DFT code's too, as the chemical potentials are. The structures, the spins, the orbitals that decide which states count and the relaxation that follows a capture are VASP's. So are r²SCAN's own gap and band edges above, and the energy by which the perfect crystal traps a carrier, which therefore compares only roughly with the energies here.", "At the level (+1/0) the hole is localised on a pair of O that were 2.94 Å apart. Its energy is taken from the orbital that it empties, in the distorted cell with that orbital filled, since r²SCAN would spread it out, and moves with the valence-band top from r²SCAN to HSE06.", "At a charge of 0, it has 6 O at 2.24 to 2.59 Å, where In had 6 O at 2.12 to 2.34 Å. At a charge of +1 the defect has the localised hole. It is shared by two O, which close from 2.94 to 2.58 Å and hold 43% and 34% of its orbital.", "At a charge of +1 the defect can capture an electron from the conduction-band bottom, which frees 3.61 eV. The atoms then move, by 3.7 amu^½ Å in mass-weighted distance, and give 1.07 eV to phonons, so the emission peaks at 2.54 eV. Of that relaxation, 0.23 eV is the correction for the cell's size, mostly for the ions' polarisation beyond it. The motion and its forces are only those within the cell. By the forces that set off that motion, the phonons' mean energy is 50 meV, and so the Huang–Rhys factor is 21. That makes the band 0.54 eV wide at half its height in the cold, and 0.63 eV at 300 K. The two states' parabolas cross 1.5 eV up, which is the classical barrier to capture without light. Any error in HSE06's gap passes into these energies. Stiff modes rule the phonons' mean energy, so the Huang–Rhys factor is a lower bound. In our tests in GaN, this method's emission peaks were 0.15 to 0.9 eV too low.", "By this method a hole also traps itself in the perfect crystal, by 0.32 eV, so no more than the rest of its depth binds it to the defect.", "At a charge of +2, where it isn't stable, the last carriers may be the band's own, which only so small a cell holds near the defect. By this method, the last hole at a charge of +1 is bound hardly more deeply, if at all, than one that traps itself in the perfect crystal, which gains 0.32 eV with its self-interaction avoided. So it may belong or pass to the host, and that charge may not be stable. An electron that might trap itself beside it wasn't sought. Only the nearest neighbours are listed, so longer bonds may be left out. HSE06 often makes so wide a gap too narrow, by a few tenths of an eV or, in the widest, by over 2 eV, so levels may lie further from one edge or both than is given, and one just inside the true gap may be missed. The edges' error also passes into the formation energies of charged states, and of those with a shallow or localised carrier."]}, "run_times": {"this_property": ["Our DFT code, r²SCAN single point (48 atoms, 16 k-points): 24 s on 4 vCPUs (AMD EPYC).", "Our DFT code, HSE06 single point with band energies (48 atoms, 16 k-points, bands at 1 k-point): 5.1 min on 32 vCPUs (AMD EPYC).", "Our DFT code, r²SCAN single point with band energies (48 atoms, 36 k-points, bands at 4 k-points): 16 s on 16 vCPUs (AMD EPYC).", "Our DFT code, r²SCAN DFPT Γ-point phonons, permittivity and Born charges with their ground state (48 atoms, 16 k-points, further k-points of its own for the field's response): 3.8 min on 16 vCPUs (AMD EPYC).", "pydefect, finite-size charge corrections, 23 runs: 2 to 5 s each on 4 vCPUs, summing to 73 s.", "Our DFT code, r²SCAN single point, 5 runs (96 atoms, 1 k-point): from 29 s to 1.8 min on 4 vCPUs (Intel Xeon), summing to 5.6 min.", "Our DFT code, r²SCAN single point with band energies (48 atoms, 36 k-points, bands at 12 k-points): 3.8 min on 4 vCPUs (Intel Xeon).", "Its runs, timed or not, include those on the perfect crystal, and any on an element, but not those behind its hull of competing phases."]}}